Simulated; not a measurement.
{"reaction": "[In(H₂O)₆]³⁺ + C₆H₄N₃⁻ ⇌ [In(C₆H₄N₃)(H₂O)₅]²⁺ + H₂O", "what": "Binding of C₆H₄N₃⁻, to give In(III) with 1 × benzotriazole, at a net charge of +2", "ligand": {"name": "benzotriazole", "as_a_neutral_molecule": "C₆H₅N₃", "SMILES_without_its_movable_protons,_and_with_its_donors_numbered": "c12ccccc1[n-:1][n:2][n:3]2"}, "about": "An equilibrium in water at 25 °C and infinite dilution, of the sort that decides what wet etches, cleans and polishes dissolve and keep in solution. A complex here has one central atom, and is given in its lowest form found, with whatever number of bound waters that has. Ions and ligands are crossed to fill series, so many of these species would really precipitate, polymerise or react further, or form too slowly to be seen, and none of that is considered.", "series": ["Binding of C₆H₄N₃⁻, to give M(III) with 1 × benzotriazole, at a net charge of +2", "Binding of L, with a charge of −1, to give In(III) with 1 × L, at a net charge of +2", "Binding of C₆H₄N₃⁻, to give In(III) with n × benzotriazole, at a net charge of +3 − n"], "method": {"solvent": "There are two models of the water, both inside a continuum. The fuller one gives each solute 12 explicit outer waters, beyond any that are bound to its centre. The other has no outer waters. The continuum has no hydrogen bonds, and hydrates small or highly charged ions too weakly, so without outer waters a reaction that neutralises charge is often too favourable by many powers of ten.", "structures": "The learned potential OrbMol-v2, with a cheap continuum and corrections from DFT, searched the number of bound waters, the donors, the protons' places, the shape and the conformation. The lowest forms were then relaxed in B3LYP-D4 by PySCF, in C-PCM water with SMD's radii, with def2-SVP on H to F, def2-TZVP on heavier atoms (less the main groups' f functions), and diffuse functions on N, chalcogens and halogens. They were ranked by their free energy in ωB97M-V, the main method, less 8 kJ/mol for each bound water, which is our estimate of its gain from outer waters. The lowest was given outer waters, as were any close second and any likely form with one or two more bound waters, which may last only among outer ones. The lowest of those was then taken, by that method and the potential's vibrations, or by DFT's own where those were in doubt. It's used in every method. The model with no outer waters uses the form from which that cluster was begun, which needn't be its own lowest. Except under its clusters, a species is described below as it is with no outer waters.", "outer_waters": "The learned potential searched about 250 arrangements of the outer waters on that form, and B3LYP-D4 relaxed the whole of the likeliest cluster in which the solute keeps its protons and ligands. Its vibrations are from one-sided differences of DFT's forces, less the potential's estimate of their anharmonic error. A solute X has the chemical potential of X(H₂O)₁₂, less that of (H₂O)₁₂ at a twelfth of the liquid's concentration. One minimum so stands for the liquid's many arrangements. Bound waters may come off as it relaxes, which leaves more than 12 outer ones, and those further ones are subtracted at water's own chemical potential. The solute's conformation isn't searched again among the waters, so it may keep an inner hydrogen bond that they would really open. A free ligand, or an ion with only water's ligands, usually has the mean of two or three independent searches. Any CCSD(T) value with outer waters is ωB97M-V's, plus what CCSD(T) changes in the reaction without them, in which each proton is for this counted as H₃O⁺ less H₂O. There is none if a species has another form among the waters.", "free_energies": "All methods share the terms for nuclear motion: a rigid rotor with B3LYP-D4's unscaled harmonic vibrations, from differences of its forces, with Grimme's free-rotor entropy for modes under about 100 cm⁻¹. Small imaginary wavenumbers, which waters' nearly free turns often give, count as real. The terms include the spin's multiplicity and the symmetry number, which for a complex and its clusters is that of its donors on the nearest ideal polyhedron, halved if it's chiral and its ligand isn't. A linear complex has the whole molecule's, if that is larger. Other forms, conformers and orbital degeneracy aren't counted. Solutes are at 1 mol/L, and water is the pure liquid.", "energies": "Final energies are single points by PySCF, in the def2-TZVPD basis with density fitting, in SMD's continuum of water at 25 °C, with SMD18's radii for Br and I and at least 2 Å for each metal. Elements past Kr have def2's scalar-relativistic core potentials, and there is no other relativity, no spin–orbit coupling and no counterpoise correction. The second continuum is C-PCM, with 1.2 times the van der Waals radii (1.32 Å for H, and at least 2.4 Å for metals) and no surface tensions. The values in a vacuum are on the same structures. There most ions with two or more negative charges don't bind their last electrons, which only the basis holds in.", "water": "With outer waters, a water molecule's chemical potential is the step from (H₂O)₁₂ to (H₂O)₁₃, by the means of about 16 searches of each. Without them, it's that of one molecule in the continuum, at 55.34 mol/L.", "properties": "Charges, spins and Wiberg's bond orders are of ωB97M-V's orbitals in SMD, in intrinsic atomic orbitals that are built on the free atoms' Hartree–Fock orbitals. The frontier levels are that calculation's too, where the lowest empty one is often a diffuse state, and the dipole is about the centre of mass.", "tests": "Of 464 species that were searched again with twice the starts, 13 came out over 14 kJ/mol lower with outer waters, which is 2.5 powers of ten in a constant, and 13 as much higher. The largest fall was 25 kJ/mol. Of 925 searches of outer waters on ions that had several, 1 ended over 25 kJ/mol above their middle one, or the lower of two. Such a stray is left out, but wouldn't be noticed in a complex with a ligand, which nearly always has only one. In 189 reactions with no outer waters, ωB97M-V/def2-QZVPPD was 2.9 kJ/mol from the main method on average (4.2% of their free energies' mean size). In 189 reactions with no outer waters, ωB97M-V by Psi4 was 0.9 kJ/mol from the main method on average (1.3% of their free energies' mean size).", "runs": "The runs below include those on rival forms, whose warnings needn't apply to the forms that are used."}, "results": [{"model": "with 12 outer waters", "equation": "[In(H₂O)₆]³⁺ + C₆H₄N₃⁻ ⇌ [In(C₆H₄N₃)(H₂O)₅]²⁺ + H₂O", "known_error": "Against 553 binding constants that were measured, or follow from measured constants, ωB97M-V's values with 12 outer waters were 2.5 powers of ten off on average (50% of their mean size), with a mean error of +1.8. The other methods' average misses were: PBE0-D3(BJ) 3.3, r²SCAN-D4 2.9, CCSD(T) 2.5 (on 131). Between like-charged cases that differ only in the ion or the ligand, the 2741 changes were off by 67% of their measured mean size, and 92% of the 1754 of a power of ten or more had the right sign. Within one oxidation state, the 2708 changes were off by 67% of their measured mean size, and 92% of the 1736 of a power of ten or more had the right sign. The check of ωB97M-V, whose marks were 2 powers of ten, 50% and 85%, was missed. For the 270 with a ligand that we class, like this one, as binding by one donor, the mean error was +0.3, with a standard deviation of 1.9. For the 51 with this case's charges, the mean error was +0.3, with a standard deviation of 2.1. For the 17 with this ion, the mean error was +0.4, with a standard deviation of 2.4. Too few have this ligand to give an error for those.", "scatter": "Independent searches of one solute's outer waters scatter by about 6 kJ/mol, which here is a standard deviation of about 1.4 in the value.", "log₁₀ K of binding": {"ωB97M-V": 5.2, "PBE0-D3(BJ)": 3.5, "r²SCAN-D4": 4.0}, "agreement": "The 3 methods agree in sign, and span 1.7, or 33% of ωB97M-V's value. They share the structures and the model of the water, whose errors aren't in that spread."}, {"model": "with no outer waters", "equation": "[In(H₂O)₆]³⁺ + C₆H₄N₃⁻ ⇌ [In(C₆H₄N₃)(H₂O)₆]²⁺", "known_error": "Against 553 binding constants that were measured, or follow from measured constants, ωB97M-V's values with no outer waters were 9.3 powers of ten off on average (185% of their mean size), with a mean error of +9.3. The other methods' average misses were: PBE0-D3(BJ) 10.0, r²SCAN-D4 10.1, LC-ωPBE-D3(BJ) 10.4, CCSD(T) 9.1 (on 188). Between like-charged cases that differ only in the ion or the ligand, the 2741 changes were off by 121% of their measured mean size, and 93% of the 1754 of a power of ten or more had the right sign. Within one oxidation state, the 2708 changes were off by 120% of their measured mean size, and 93% of the 1736 of a power of ten or more had the right sign. The check of ωB97M-V, whose marks were 2 powers of ten, 50% and 85%, was missed. For the 270 with a ligand that we class, like this one, as binding by one donor, the mean error was +6.9, with a standard deviation of 5.1. For the 51 with this case's charges, the mean error was +10.5, with a standard deviation of 5.4. For the 17 with this ion, the mean error was +11.2, with a standard deviation of 5.1. Too few have this ligand to give an error for those.", "log₁₀ K of binding": {"ωB97M-V": 9.4, "PBE0-D3(BJ)": 9.6, "r²SCAN-D4": 10.0, "LC-ωPBE-D3(BJ)": 9.3}, "agreement": "The 4 methods agree in sign, and span 0.7, or 7% of ωB97M-V's value. They share the structures and the model of the water, whose errors aren't in that spread.", "in_another_continuum": {"ωB97M-V in C-PCM": 17.0}}], "free_energy's_parts_kJ_per_mol": {"ωB97M-V energy in a vacuum": -1359.7, "ωB97M-V SMD solvation": 1248.3, "B3LYP-D4 nuclear motion, with spin and symmetry": 57.8, "total with no outer waters": -53.6, "ωB97M-V change to the model with outer waters": 24.2, "total with 12 outer waters": -29.4}, "species": [{"species": "[In(H₂O)₆]³⁺", "spin": "singlet", "coordination_number": 6, "shape": "octahedral", "bonds_to_the_centre": [{"donor": "H₂O", "B3LYP-D4_lengths_Å": [2.191, 2.192, 2.193, 2.193, 2.197, 2.199], "ωB97M-V_bond_orders": [0.33, 0.33, 0.33, 0.33, 0.33, 0.33]}], "ωB97M-V_charges_e": {"In": 1.79, "H₂O, on average": 0.2}, "most_positive_proton": {"on": "O", "ωB97M-V_charge_e": 0.451, "B3LYP-D4_bond_length_Å": 0.974}, "ωB97M-V_levels_eV": {"highest filled": -13.05, "lowest empty": -0.287}, "ωB97M-V_dipole_D": 6.04, "ωB97M-V_SMD_solvation_energy_kJ_per_mol": -1974.4, "B3LYP-D4_zero_point_energy_kJ_per_mol": 389.9, "symmetry_number": 24, "searched": {"relaxations by the learned potential": 264, "constitutions ranked by DFT": 9, "forms that DFT began to relax": 6}, "other_forms": [{"form": "[In(H₂O)₇]³⁺", "spin": "singlet", "shape": "capped trigonal prismatic", "donors": {"H₂O": 7}, "free_energy_above_it_with_no_outer_waters_kJ_per_mol": {"ωB97M-V": 15.3, "PBE0-D3(BJ)": 21.7, "r²SCAN-D4": 11.4, "LC-ωPBE-D3(BJ)": 23.9}}, {"form": "[In(H₂O)₈]³⁺", "spin": "singlet", "shape": "square antiprismatic", "donors": {"H₂O": 8}, "free_energy_above_it_with_no_outer_waters_kJ_per_mol": {"ωB97M-V": 23.5, "PBE0-D3(BJ)": 35.5, "r²SCAN-D4": 18.6, "LC-ωPBE-D3(BJ)": 40.1}}], "forms_compared_with_outer_waters": {"about": "Each is from its own search, and as DFT left it. Their free energies are by ωB97M-V and the learned potential's vibrations, and are unsure by about 10 kJ/mol. ", "forms": [{"form": "[In(H₂O)₆]³⁺", "spin": "singlet", "shape": "octahedral", "donors": {"H₂O": 6}, "free_energy_kJ_per_mol": 0}, {"form": "[In(H₂O)₈]³⁺", "spin": "singlet", "shape": "dodecahedral", "donors": {"H₂O": 8}}]}, "its_clusters_with_outer_waters": [{"hydrogen_bonds_given_to_the_outer_waters": 12, "hydrogen_bonds_taken_from_them": 3, "ωB97M-V_charge_on_them_e": 0.91, "B3LYP-D4_bonds_to_the_centre_Å": {"H₂O": [2.196, 2.199, 2.2, 2.203, 2.204, 2.215]}, "ωB97M-V_chemical_potential_less_that_with_no_outer_waters_kJ_per_mol": -68.6}, {"hydrogen_bonds_given_to_the_outer_waters": 12, "hydrogen_bonds_taken_from_them": 2, "ωB97M-V_charge_on_them_e": 0.98, "B3LYP-D4_bonds_to_the_centre_Å": {"H₂O": [2.168, 2.185, 2.198, 2.198, 2.219, 2.233]}, "ωB97M-V_chemical_potential_less_that_with_no_outer_waters_kJ_per_mol": -74.7}]}, {"species": "C₆H₄N₃⁻", "spin": "singlet", "ωB97M-V_most_negative_donor's_charge_e": -0.39, "ωB97M-V_levels_eV": {"highest filled": -8.042, "lowest empty": 1.337}, "ωB97M-V_dipole_D": 9.48, "ωB97M-V_SMD_solvation_energy_kJ_per_mol": -246.2, "B3LYP-D4_zero_point_energy_kJ_per_mol": 244.1, "symmetry_number": 2, "searched": {"relaxations by the learned potential": 176, "constitutions ranked by DFT": 1, "forms that DFT began to relax": 2}, "its_clusters_with_outer_waters": [{"hydrogen_bonds_given_to_the_outer_waters": 0, "hydrogen_bonds_taken_from_them": 5, "ωB97M-V_charge_on_them_e": -0.36, "ωB97M-V_chemical_potential_less_that_with_no_outer_waters_kJ_per_mol": -1.6}, {"hydrogen_bonds_given_to_the_outer_waters": 0, "hydrogen_bonds_taken_from_them": 5, "ωB97M-V_charge_on_them_e": -0.35, "ωB97M-V_chemical_potential_less_that_with_no_outer_waters_kJ_per_mol": -9.4}, {"hydrogen_bonds_given_to_the_outer_waters": 0, "hydrogen_bonds_taken_from_them": 4, "ωB97M-V_charge_on_them_e": -0.36, "ωB97M-V_chemical_potential_less_that_with_no_outer_waters_kJ_per_mol": -2.5}]}, {"species": "[In(C₆H₄N₃)(H₂O)₆]²⁺", "spin": "singlet", "coordination_number": 7, "shape": "pentagonal bipyramidal", "opposite_each_other": ["H₂O and ring N (like atom 1) of C₆H₄N₃"], "bonds_to_the_centre": [{"donor": "ring N (like atom 1) of C₆H₄N₃", "B3LYP-D4_lengths_Å": [2.149], "ωB97M-V_bond_orders": [0.48]}, {"donor": "H₂O", "B3LYP-D4_lengths_Å": [2.2, 2.283, 2.31, 2.314, 2.344, 2.352], "ωB97M-V_bond_orders": [0.33, 0.27, 0.26, 0.26, 0.25, 0.24]}], "ωB97M-V_charges_e": {"In": 1.62, "C₆H₄N₃": -0.57, "H₂O, on average": 0.16}, "most_positive_proton": {"on": "O", "ωB97M-V_charge_e": 0.447, "B3LYP-D4_bond_length_Å": 0.974}, "ωB97M-V_levels_eV": {"highest filled": -8.834, "lowest empty": 0.025}, "ωB97M-V_dipole_D": 23.73, "ωB97M-V_SMD_solvation_energy_kJ_per_mol": -972.3, "B3LYP-D4_zero_point_energy_kJ_per_mol": 643.3, "symmetry_number": 5, "searched": {"relaxations by the learned potential": 660, "constitutions ranked by DFT": 63, "forms that DFT began to relax": 16}, "other_forms": [{"form": "[In(C₆H₅N₃)(OH)(H₂O)₄]²⁺", "spin": "singlet", "shape": "octahedral", "donors": {"ring N (like atom 1) of C₆H₅N₃": 1, "H₂O": 4, "OH": 1}, "the_ligands'_movable_protons_are_on": {"ring N (like atom 1)": 1}, "free_energy_above_it_with_no_outer_waters_kJ_per_mol": {"ωB97M-V": -21.1, "PBE0-D3(BJ)": -27.0, "r²SCAN-D4": -20.7, "LC-ωPBE-D3(BJ)": -32.1}}], "B3LYP-D4_harmonic_wavenumbers_cm⁻¹": "29 41 56 58 72 92 102 116 121 124 134 143 147 155 166 176 192 207 224 228 234 248 256 286 299 314 323 375 399 441 445 460 471 480 489 514 559 587 592 595 632 641 652 656 695 704 773 800 802 858 887 925 986 1017 1028 1067 1129 1145 1152 1272 1306 1329 1353 1430 1476 1524 1554 1558 1575 1576 1582 1584 1625 1668 3185 3195 3206 3229 3327 3715 3734 3736 3737 3739 3788 3792 3810 3813 3816 3819", "B3LYP-D4_atoms_Å": "In 0.000 0.000 0.000; C -0.338 2.109 3.784; C -0.476 3.261 4.587; C -0.601 4.475 3.931; C -0.593 4.557 2.510; C -0.458 3.434 1.708; C -0.328 2.198 2.372; N -0.181 0.912 1.938; N -0.107 0.108 3.017; N -0.198 0.787 4.123; H -0.483 3.190 5.676; H -0.709 5.394 4.511; H -0.697 5.538 2.040; H -0.457 3.503 0.620; O 1.262 1.590 -1.043; O -1.411 1.550 -0.979; O 0.312 -1.162 -1.843; O 2.281 -0.478 0.317; O -2.099 -0.964 -0.016; O 0.013 -1.956 1.292; H 2.179 1.582 -0.721; H 0.942 2.502 -0.943; H -2.316 1.563 -0.624; H -1.508 1.450 -1.941; H -0.484 -1.625 -2.158; H 0.640 -0.640 -2.597; H 2.508 -0.603 1.254; H 2.569 -1.294 -0.127; H -2.060 -1.910 0.202; H -2.604 -0.893 -0.844; H 0.032 -1.548 2.197; H 0.823 -2.486 1.215", "forms_compared_with_outer_waters": {"about": "Each is from its own search, and as DFT left it. Their free energies are by ωB97M-V and the learned potential's vibrations, and are unsure by about 10 kJ/mol. ", "forms": [{"form": "[In(C₆H₄N₃)(H₂O)₅]²⁺", "spin": "singlet", "shape": "octahedral", "donors": {"ring N (like atom 1) of C₆H₄N₃": 1, "H₂O": 5}, "free_energy_kJ_per_mol": 0}, {"form": "[In(C₆H₅N₃)(OH)(H₂O)₄]²⁺", "spin": "singlet", "shape": "octahedral", "donors": {"ring N (like atom 1) of C₆H₅N₃": 1, "H₂O": 4, "OH": 1}, "the_ligands'_movable_protons_are_on": {"ring N (like atom 1)": 1}, "free_energy_kJ_per_mol": 17}]}, "its_clusters_with_outer_waters": [{"its_form_in_this_cluster": {"form": "[In(C₆H₄N₃)(H₂O)₅]²⁺", "spin": "singlet", "shape": "octahedral", "donors": {"ring N (like atom 1) of C₆H₄N₃": 1, "H₂O": 5}}, "hydrogen_bonds_given_to_the_outer_waters": 10, "hydrogen_bonds_taken_from_them": 5, "ωB97M-V_charge_on_them_e": 0.57, "B3LYP-D4_bonds_to_the_centre_Å": {"ring N (like atom 1) of C₆H₄N₃": [2.181], "H₂O": [2.196, 2.205, 2.222, 2.229, 2.241]}, "ωB97M-V_chemical_potential_less_that_with_no_outer_waters_kJ_per_mol": -51.9}], "the_first_cluster's_B3LYP-D4_atoms_Å": "In 0.000 0.000 0.000; C 0.240 1.596 4.058; C 0.655 2.550 5.009; C 1.204 3.724 4.520; C 1.339 3.959 3.123; C 0.932 3.029 2.178; C 0.379 1.831 2.670; N -0.102 0.706 2.061; N -0.496 -0.147 3.012; N -0.312 0.352 4.206; H 0.547 2.364 6.079; H 1.542 4.494 5.218; H 1.775 4.904 2.789; H 1.033 3.217 1.110; O 1.474 1.370 -0.880; O -1.514 1.422 -0.840; O 0.123 -1.082 -1.937; O 1.675 -1.287 0.632; O -1.764 -1.290 0.439; O -0.991 -2.890 2.453; H 2.326 1.380 -0.378; H 1.141 2.300 -1.006; H -2.299 1.405 -0.223; H -1.829 1.064 -1.714; H -0.130 -2.033 -1.858; H -0.539 -0.686 -2.557; H 1.773 -1.477 1.609; H 1.765 -2.175 0.159; H -1.539 -2.042 1.046; H -2.247 -1.646 -0.354; H -0.793 -1.977 2.780; H -0.125 -3.354 2.414; O 0.759 -1.852 5.499; H 0.241 -1.055 5.220; H 0.119 -2.580 5.496; O -0.672 -3.745 -1.735; H -0.573 -4.412 -2.432; H -1.084 -4.207 -0.955; O 1.866 -3.671 -0.432; H 1.023 -3.778 -0.921; H 1.721 -4.106 0.438; O 1.464 -4.257 2.237; H 2.017 -3.544 2.622; H 1.635 -5.048 2.770; O 2.333 -1.812 3.187; H 1.753 -1.843 3.984; H 2.926 -1.033 3.325; O -3.429 0.960 0.974; H -3.253 1.421 1.809; H -3.002 0.084 1.073; O -2.974 -2.154 -1.807; H -2.291 -2.832 -2.007; H -3.820 -2.625 -1.766; O 3.633 0.708 0.593; H 4.469 0.587 0.117; H 3.166 -0.155 0.537; O -2.065 0.064 -3.086; H -2.614 -0.704 -2.801; H -2.363 0.321 -3.971; O 0.133 3.658 -1.241; H -0.648 3.072 -1.155; H 0.116 3.973 -2.158; O -1.781 -4.867 0.459; H -1.698 -4.216 1.182; H -2.734 -5.017 0.363; O 3.763 0.527 3.370; H 3.823 0.698 2.403; H 4.680 0.480 3.677"}], "run_times": ["a search by a learned potential (OrbMol-v2, with a cheap continuum), with single points by B3LYP-D4 in C-PCM water in PySCF, 3 runs (3 to 25 atoms): 18 to 179 s each on 8 vCPUs (AMD EPYC).", "relaxation of the likeliest forms by B3LYP-D4 in C-PCM water, in PySCF, 2 runs (19 to 25 atoms): 99 to 591 s each on 8 vCPUs (AMD EPYC, Intel Xeon).", "a search by a learned potential (OrbMol-v2, with a cheap continuum), with single points and forces by B3LYP-D4 in C-PCM water in PySCF (25 atoms): 411 s on 8 vCPUs (AMD EPYC).", "relaxation of the likeliest forms by B3LYP-D4 in C-PCM water, in PySCF, 2 runs (3 to 13 atoms): 17 to 59 s each on 4 vCPUs (AMD EPYC).", "vibrations by B3LYP-D4 in C-PCM water, in PySCF, 2 runs (3 to 13 atoms): 5 to 371 s each on 4 vCPUs (AMD EPYC).", "def2-TZVPD single points in PySCF, in four functionals in SMD water, and in ωB97M-V also in C-PCM and a vacuum, 6 runs (3 to 25 atoms): 11 to 590 s each on 4 vCPUs (AMD EPYC, Intel Xeon).", "vibrations by B3LYP-D4 in C-PCM water, in PySCF, 4 runs (19 to 29 atoms): 238 to 1,267 s each on 16 vCPUs (AMD EPYC, Intel Xeon).", "a search of outer waters by a learned potential (OrbMol-v2, with a cheap continuum), 9 runs (49 to 68 atoms): 778 to 2,128 s each on 32 vCPUs (AMD EPYC, Intel Xeon).", "relaxation with outer waters by B3LYP-D4 in C-PCM water, in PySCF, 7 runs (49 to 61 atoms): 421 to 1,228 s each on 16 vCPUs (AMD EPYC, Intel Xeon).", "def2-TZVPD single points in PySCF, in three functionals in SMD water, 5 runs (49 to 55 atoms): 663 to 1,727 s each on 16 vCPUs (AMD EPYC).", "def2-TZVPD single points in PySCF, in three functionals in SMD water, 3 runs (61 to 65 atoms): 846 to 1,433 s each on 32 vCPUs (AMD EPYC, Intel Xeon).", "vibrations with outer waters by B3LYP-D4 in C-PCM water, in PySCF, 14 runs (49 to 68 atoms): 1,008 to 4,129 s each on 32 vCPUs (AMD EPYC, Intel Xeon).", "a search by a learned potential (OrbMol-v2, with a cheap continuum), with single points by B3LYP-D4 in C-PCM water in PySCF (32 atoms): 786 s on 16 vCPUs (AMD EPYC).", "relaxation of the likeliest forms by B3LYP-D4 in C-PCM water, in PySCF, 3 runs (29 to 32 atoms): 683 to 1,142 s each on 16 vCPUs (AMD EPYC, Intel Xeon).", "a search by a learned potential (OrbMol-v2, with a cheap continuum), with single points and forces by B3LYP-D4 in C-PCM water in PySCF, 2 runs (32 atoms): 983 to 1,059 s each on 16 vCPUs (AMD EPYC).", "def2-TZVPD single points in PySCF, in four functionals in SMD water, and in ωB97M-V also in C-PCM and a vacuum, 8 runs (29 to 32 atoms): 893 to 1,249 s each on 8 vCPUs (AMD EPYC, Intel Xeon).", "vibrations by B3LYP-D4 in C-PCM water, in PySCF (32 atoms): 1,892 s on 32 vCPUs (Intel Xeon).", "relaxation with outer waters by B3LYP-D4 in C-PCM water, in PySCF, 2 runs (65 to 68 atoms): 1,089 to 2,112 s each on 32 vCPUs (AMD EPYC).", "def2-TZVPD single points in PySCF, in three functionals in SMD water (68 atoms): 1,133 s on 60 vCPUs (Intel Xeon)."]}